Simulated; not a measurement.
{"formula": "Co2MnSi", "space_group": "Fm-3m", "property": "core-level shift in X-ray photoemission", "of": {"line": "Si 2p", "reference": "silicon, in space group 227"}, "method": {"name": "r²SCAN without spin–orbit coupling, with a core electron lifted to the Fermi level on one atom in a supercell of 32 atoms, and the valence electrons relaxed (ΔSCF). Our own script subtracts the reference crystal's result", "program": "VASP 6.6.1, with our DFT code and pydefect 0.10.1 for a charged supercell's images", "known_error": "Our only tests on magnets were ten lines of Fe, Co, Ni, NiO, Co₃Sn₂S₂, CuBi₂O₄ and VN (to which r²SCAN gives moments), of which divalent Cu's lay 1.5 eV below the measured one, and the others from 0.7 below to 0.4 above, while in ionic oxides without moments most lines were about 1 eV too high."}, "notes": ["The reference is counted from its valence band's top, so the shift is higher than it would be from its Fermi level, by up to its gap. The reference's hole is corrected for its periodic images, and that is subtracted with it.", "A positive shift is a higher binding energy than the reference's. The initial-state part is from the level's depth in the ground state, and the screening part is positive where the hole is screened less well than in the reference. Satellites, vibrations and surfaces are left out.", "The level's depth is from the crystal's own cell, and the screening part from two runs of the supercell with the same settings, with the hole and without. There the hole's atom is a species of its own, and the others may have softer PAW files.", "The reference was calculated at its measured structure.", "The remaining notes are on the crystal's structure and ground state.", "r²SCAN can give a metal moments that are too large, or that the real one lacks, and can choose the wrong order."], "structure": {"cell": {"a": 5.584}, "sites": [["Co", "8c", 0.25, 0.25, 0.25], ["Mn", "4a", 0, 0, 0], ["Si", "4b", 0.5, 0.5, 0.5]], "relaxed_in": "r²SCAN", "starting_structure": "a calculated one from the Materials Project"}, "values": {"binding_energy_from_the_fermi_level_eV": 99.39, "binding_energy_shift_eV": 0.6, "initial_state_part_eV": 0.69, "screening_part_eV": -0.09, "counted_from": "the Fermi level", "reference_counted_from": "the valence band's top"}, "ground_state": {"method": "r²SCAN", "program": "our DFT code", "energy_above_hull_meV_per_atom": 0, "magnetic_order": "ferromagnetic"}, "notes_on_the_results": {"notes": ["The spins were started in the crystal's ferromagnetic order. The reference, silicon, is calculated with no moments allowed, so any shift includes what the moments themselves do."]}, "run_times": {"this_property": ["Our DFT code, r²SCAN DFPT permittivity and Born charges with their ground state (2 atoms, 9×9×9 k-mesh, 9×9×9 k-mesh for the density and further k-points of its own for the field's response): 3 s on 4 vCPUs (AMD EPYC).", "pydefect, image-charge correction: 2 s on 4 vCPUs (AMD EPYC).", "Its runs, timed or not, include those on its reference."]}}